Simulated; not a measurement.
{"formula": "Sr2LaSbO6", "space_group": "P2_1/c", "property": "thermal expansion", "method": {"name": "the quasi-harmonic approximation to first order (Grüneisen's relation), by finite displacements in r²SCAN", "program": "The DFT code for the forces and stresses, with our own scripts for the phonons and their sums", "known_error": "In our test of r²SCAN on 31 insulators without moments, mostly simple and all bonded in three dimensions, which left out unsettled results, the mean coefficient near 300 K was typically 9% from the measured one, and nine in ten were within 20%."}, "notes": ["Wavevectors q are in the reciprocal axes of the conventional cell.", "The values leave out spin–orbit coupling.", "The remaining notes are on the crystal's structure and ground state.", "The gap in r²SCAN is typically 20 to 30% too narrow, by our tests."], "caution": "The crystal's structure or ground state is in some doubt; see the notes after the results.", "values": {"mean_linear_expansion_at_300_K_1e-6_per_K": null}, "structure": {"cell": {"a": 5.907, "b": 6.055, "c": 10.266, "beta": 124.69}, "sites": [["Sr", "4e", 0.2618, 0.0444, 0.7492], ["La", "2a", 0, 0, 0], ["Sb", "2d", 0.5, 0, 0.5], ["O", "4e", 0.1792, 0.0369, 0.2742], ["O", "4e", 0.2745, 0.6859, 0.0463], ["O", "4e", 0.3758, 0.229, 0.0557]], "relaxed_in": "r²SCAN", "starting_structure": "a calculated one from the Materials Project"}, "ground_state": {"method": "r²SCAN", "program": "dft", "energy_above_hull_meV_per_atom": 0, "magnetic_order": "none"}, "notes_on_the_results": {"notes": ["The expansion isn't settled, since its modes vary too much over the zone: a set of wavevectors and a finer one give mean linear coefficients of 8.1 and 7.6 × 10⁻⁶/K, and differ by up to 2.1 in one direction. The numbers that follow may be far off, and aren't counted as results. The phonons are frozen waves at 4 special wavevectors, in supercells of up to 40 atoms, with the crystal pulled and pushed by up to 0.8%. As a check, a set that samples the zone more coarsely (one special wavevector, in a supercell of 40 atoms) gives a mean coefficient of 8.1 × 10⁻⁶/K and a mean Grüneisen parameter of 1.37, both at 300 K. In one direction the two sets' coefficients differ by up to 2.1 × 10⁻⁶/K. Both sets were chosen by the learned potentials PET-MAD and PET-OMat, which give 8.3 and 8.1 × 10⁻⁶/K for the mean coefficient at 300 K, on structures that the potentials relaxed and DFT didn't.", "At 300 K the mean linear coefficient is 7.6 × 10⁻⁶/K: 12.8 along a, 0.8 along b and 13.0 along c. The mean coefficient is 6.4 at 200 K, 8.2 at 400 K, 8.6 at 500 K, 8.9 at 700 K, 9.1 at 1000 K and 9.1 at 1300 K, and averages 8.7 from 300 to 1000 K. The modes and the stiffness are kept as at 0 K, so above 300 K a real crystal's coefficient usually rises further than these do. At 100 K these wavevectors give 3.7, which may be far off, since they stand poorly for the lowest modes.", "At 300 K the coefficient is the mean Grüneisen parameter, 1.29, times the heat capacity, 2.26 J/(K cm³), over three times the bulk modulus, 127.3 GPa by Reuss's bound, all at the volume that zero-point motion gives at 0 K. The first two multiply to the thermal pressure coefficient, by which the pressure rises at fixed volume: 2.91 MPa/K. The full quasi-harmonic approximation, which lets the crystal soften as it swells and here, as a simplification, takes each frequency as a straight line in the strain, gives 7.9 × 10⁻⁶/K, and in insulators tends to overshoot.", "The lowest third of the modes, at 111 cm⁻¹ on average and with 48% of their kinetic energy on Sr, have a Grüneisen parameter of 1.20, and add 2.8 × 10⁻⁶/K to the mean coefficient. For the middle third (252 cm⁻¹, 63% on O) those are 1.42 and 3.0, and for the highest (509 cm⁻¹, 94% on O) 1.25 and 1.9. In the coarser set of wavevectors the parameters differ from these by up to 0.22, and the frequencies by up to 1%. Modes with a negative Grüneisen parameter cancel 7% of what the rest adds. In the coarser set that share is 0%.", "In so low a symmetry the expansion's principal directions needn't be the cell's axes. The three principal coefficients are 0.8, 7.8 and 14.3 × 10⁻⁶/K at 300 K. The lowest lies at 90° to a, 0° to b and 90° to c, and the highest at 29° to a, 90° to b and 27° to c. At that rate β changes by +0.31° for each 1000 K.", "Zero-point motion changes the static crystal's volume by +0.59%, and warming to 300 K by a further +0.41%, which makes 15.25 Å³ per atom. That takes the bulk modulus from the static crystal's 130.1 GPa to 125.4. The heat capacity at 300 K is 20.6 J/(K·mol of atoms) at constant volume, and 20.8 at constant pressure.", "The calculated modes' frequencies follow, in cm⁻¹ at the volume of 0 K, with each one's Grüneisen parameter under an even pressure in brackets. At q = (0, 0, 1/2), which stands for 25.0% of the zone: 2 × 51 (1.05), 2 × 57 (1.36), 2 × 89 (1.18), 2 × 105 (2.20), 2 × 109 (1.49), 2 × 117 (2.06), 2 × 130 (1.59), 2 × 134 (2.08), 2 × 146 (1.74), 2 × 157 (1.64), 2 × 179 (1.74), 2 × 186 (1.59), 2 × 195 (1.87), 2 × 198 (1.35), 2 × 237 (2.18), 2 × 258 (0.85), 2 × 265 (1.09), 2 × 307 (1.68), 2 × 334 (0.68), 2 × 356 (1.08), 2 × 380 (0.73), 2 × 388 (0.95), 2 × 408 (0.97), 2 × 428 (0.88), 2 × 508 (1.68), 2 × 520 (1.68), 2 × 549 (1.59), 2 × 567 (1.50), 2 × 659 (1.30), 2 × 690 (1.17). At q = (0, 1/2, 1/2), which stands for 25.0% of the zone: 2 × 55 (−3.46), 2 × 77 (2.24), 2 × 85 (1.27), 2 × 89 (1.39), 2 × 97 (1.27), 2 × 123 (1.70), 2 × 137 (1.55), 2 × 152 (2.32), 2 × 158 (1.42), 2 × 167 (2.44), 2 × 175 (1.71), 2 × 180 (1.33), 2 × 181 (1.51), 2 × 199 (1.56), 2 × 226 (2.20), 2 × 257 (0.68), 2 × 284 (1.01), 2 × 316 (1.55), 2 × 346 (0.73), 2 × 363 (0.86), 2 × 364 (1.00), 2 × 378 (1.04), 2 × 416 (0.97), 2 × 432 (0.79), 2 × 484 (1.79), 2 × 496 (1.63), 2 × 560 (1.64), 2 × 574 (1.55), 2 × 681 (1.22), 2 × 685 (1.20). At q = (1/2, 0, 0), which stands for 25.0% of the zone: 43 (−7.31), 56 (−2.53), 65 (1.60), 71 (1.71), 90 (2.28), 91 (0.18), 94 (1.05), 100 (1.43), 103 (2.40), 107 (1.61), 110 (2.21), 117 (0.76), 127 (2.63), 131 (1.54), 143 (2.47), 148 (2.57), 150 (1.61), 156 (1.33), 162 (1.14), 162 (2.12), 175 (1.32), 178 (2.03), 180 (1.86), 185 (1.45), 186 (1.82), 187 (1.92), 197 (1.31), 198 (1.19), 231 (2.28), 238 (2.58), 243 (0.92), 249 (0.97), 281 (0.74), 284 (0.98), 306 (1.43), 310 (1.46), 343 (0.67), 348 (0.73), 356 (0.69), 358 (0.73), 359 (1.08), 362 (1.05), 372 (1.08), 384 (1.01), 420 (1.14), 421 (1.05), 443 (0.86), 447 (0.89), 483 (1.74), 488 (1.65), 492 (1.69), 493 (1.70), 558 (1.63), 566 (1.56), 568 (1.62), 572 (1.58), 681 (1.21), 682 (1.22), 682 (1.19), 684 (1.19). At q = (1/2, 1/2, 0), which stands for 25.0% of the zone: 2 × 63 (−1.77), 2 × 79 (0.62), 2 × 85 (2.16), 2 × 92 (2.01), 2 × 100 (1.17), 2 × 114 (0.53), 2 × 126 (0.25), 2 × 131 (1.34), 2 × 150 (1.30), 2 × 158 (1.94), 2 × 176 (2.07), 2 × 180 (1.63), 2 × 193 (1.90), 2 × 199 (1.98), 2 × 226 (2.22), 2 × 273 (0.90), 2 × 280 (0.97), 2 × 304 (1.74), 2 × 342 (0.79), 2 × 352 (0.62), 2 × 368 (0.99), 2 × 377 (1.10), 2 × 426 (1.00), 2 × 437 (0.89), 2 × 498 (1.67), 2 × 545 (1.61), 2 × 549 (1.62), 2 × 564 (1.52), 2 × 659 (1.21), 2 × 682 (1.20).", "In DFT the crystal has no imaginary mode at the wavevectors that were calculated for these numbers, near the volume that zero-point motion gives it. It is stable throughout the zone in the learned potentials PET-MAD and PET-OMat, on structures that the potentials relaxed and DFT didn't. Left out are defects, melting and other changes of phase, and any anharmonicity beyond the modes' shift with strain.", "A separate calculation of its harmonic spectrum, by frozen waves, found no imaginary mode at its own wavevectors.", "The remaining notes are on the crystal's structure and ground state.", "Learned potentials relaxed some other structures of this formula and put them higher, and DFT didn't calculate them, so one may still be lower."]}, "run_times": {"this_property": ["The learned potential PET-MAD, relaxation, and quasi-harmonic phonons in supercells (20-atom unit cell): 3.7 min on 16 vCPUs (AMD EPYC).", "The learned potential PET-OMat, relaxation, and quasi-harmonic phonons in supercells (20-atom unit cell): 2.2 min on 16 vCPUs (AMD EPYC).", "r²SCAN single point, 56 runs (20 atoms, 72 k-points): 17 to 24 s each on 4 vCPUs (AMD EPYC), summing to 19 min.", "r²SCAN single point, 600 runs (40 atoms): from 12 s (16 k-points) to 33 s (3×3×3 k-mesh) on 16 vCPUs (AMD EPYC), summing to 3.1 h.", "Together these used 52 vCPU-hours."]}}